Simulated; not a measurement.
{"fragment": "CH3C(N)NC", "formula": "C3H3N2", "face": "CoAl(110)", "about": "Part of a network of reactions for the thermal atomic layer deposition of CoAl on itself. The slab was cut from the crystal at rev-vdW-DF2's lattice (a = 2.839 Å), and is 6.2 Å thick, with its lowest 50% of atoms held and Al and Co outermost. It's the face that NiAl and RhAl have lowest in rev-vdW-DF2, and its surface energy is 5% above that of CoAl's own lowest, (210), at the middle of the film's range of chemical potentials. In rev-vdW-DF2's tests of this slab with Cl, CO and an adatom, a finer k-mesh than the energies' moved an energy of adsorption by up to 0.02 eV (0.8%), a wider cell (where the site was the same) by 0.006 eV (0.3%), and more held layers by 0.04 eV (1.9%), where the percentages are of those energies' mean size. The clean slab has no moment in rev-vdW-DF2, but r²SCAN+rVV10 has a magnetic state that is 41 meV an atom lower, which isn't used.", "method": "Plane-wave PAW DFT. rev-vdW-DF2 made the structures and vibrations, from starts that learned potentials proposed, and r²SCAN+rVV10, optB88-vdW and RPBE are single points on those structures. optB88-vdW is close kin to rev-vdW-DF2, so their agreement shows little, and RPBE has no dispersion, so it binds large fragments too weakly. A star marks what is adsorbed. Each fragment is alone in its cell on a clean face, where a film that grows is crowded and rough. Energies are electronic, with no zero-point energy unless they say so. The slab is Al32Co32, with its lowest 32 atoms held, in a cell of 0.91 nm² by 22.5 Å, with a dipole correction. Its k-mesh is 2×2 shifted for structures and 3×3 shifted for energies, which are extrapolated from a Gaussian smearing of 0.2 eV. Each energy had a search for lower electronic states. rev-vdW-DF2's also tested for a magnet, and the other methods have spin only where it found one. Free molecules and solids were relaxed in rev-vdW-DF2 too, in cells and meshes of their own, and each method has one cutoff for them and the slab. Atoms count as bonded within 1.22 times the sum of their covalent radii plus 0.1 Å, and hollows of different stacking aren't told apart. Wavenumbers are with the slab held still, so by the reduced mass the stretch of a bond to one of its atoms is too low, by up to about half where that atom is much the lighter.", "search": "The learned potential PET-MAD relaxed 112 starts, which were made by docking it at random sites. It then tried 96 changes to the lowest. Another learned potential relaxed 144 more starts. DFT relaxed 5 of the proposed structures.", "known_errors": ["Against 9 binding energies of H, O and small molecules on Ru, Rh and Ir, derived from measurements, the mean absolute error was 0.33 eV (29% of the mean size) in rev-vdW-DF2, 0.49 (43%) in r²SCAN+rVV10, 0.33 (29%) in optB88-vdW and 0.29 (25%) in RPBE. In rev-vdW-DF2, all of them were too strong. RPBE's error is mostly that of NH₃ and two alkanes, which it binds too weakly or not at all. In rev-vdW-DF2, 7 differences between them of over 0.2 eV (0.61 on average) were 25% off, and 100% had the right sign. So rev-vdW-DF2 missed our pass mark (0.2 eV and 25%, with differences under 50% off and 85% right in sign). Trends between faces are barely tested. No measured case had a halogen, a precursor or a large ligand, or was on Mo or a compound.", "A random 75 early fragments were searched again, about three times as hard and from another seed. In rev-vdW-DF2 that found a state over 0.1 eV lower (3% of a mean formation energy) in 6 of them, by at most 0.8 eV. The larger ones among them had had about 50 to 65 starts on PET-MAD, where later ones have 112."], "first_starts_that_became_something_else_on_PET-MAD": {"CH3CN* + CN*": 5}, "formation_energy_eV": {"reaction": "3 CH4(g) + 2 NH3(g) → CH3C(N)NC* + 7.5 H2(g)", "rev-vdW-DF2": 3.23, "r²SCAN+rVV10": 3.71, "optB88-vdW": 3.2, "RPBE": 4.71, "range": "1.51 eV, 41% of their mean size (0.51 eV without RPBE)", "signs": "agree"}, "in_rev-vdW-DF2": {"bonded": "C to 1 Al and 2 Co; N to 1 Al and 2 Co", "bonds_to_the_slab_Å": {"C1–Co(s)": [1.83, 1.95], "C1–Al(s)": [2.31], "N8–Co(s)": [1.92, 1.94], "N8–Al(s)": [2.01]}, "own_bonds_Å": {"C1–N2": 1.32, "N2–C3": 1.36, "C3–C4": 1.49, "C4–H5": 1.1, "C4–H6": 1.1, "C4–H7": 1.1, "C3–N8": 1.35}, "bader_charge_e": -1.63, "bader_charges_e": {"C1": -0.17, "N2": -1.13, "C3": 0.94, "C4": 0.04, "H5": 0.04, "H6": 0.04, "H7": 0.03, "N8": -1.41}, "work_function_eV": {"clean": 5.0, "with_it": 4.65}, "d_band_centre_of_the_bonded_atoms_when_clean_eV": -0.72, "moment_of_the_cell_μB": 0.95, "largest_move_of_a_slab_atom_Å": 0.26, "wavenumbers_cm-1": "65 81 149 168 278 295 358 411 463 567 572 672 918 985 1001 1246 1307 1353 1359 1416 1430 2941 3007 3051", "poses_and_their_eV_above_it_on_the_structures_mesh": [["C to 1 Al and 2 Co; N to 1 Al and 2 Co", 0.0], ["C to 2 Al and 1 Co; N to 1 Al and 2 Co", 0.44], ["C to 1 Al and 2 Co; N to 2 Al and 1 Co", 0.53], ["C to 1 Co (×2); N to 2 Al and 1 Co", 0.57]], "structure_Å": "C1 0.00 0.00 1.18; N2 -0.53 -0.31 2.34; C3 -1.42 -1.33 2.33; C4 -2.04 -1.81 3.60; H5 -2.26 -0.96 4.26; H6 -1.34 -2.47 4.13; H7 -2.96 -2.38 3.39; N8 -1.72 -1.88 1.14; Al(s) -1.53 1.22 -0.05; Co(s) 0.90 0.99 -0.06; Co(s) -0.56 -1.21 -0.24; Al(s) -3.16 -1.06 0.02; Co(s) -2.10 -3.34 -0.09"}, "doubts": ["Some of these results are doubtful; see the notes after them."], "notes_on_the_results": {"doubts": ["It has a moment, but r²SCAN+rVV10 would make the whole slab a magnet. So that method ran without spin, and its energy includes rev-vdW-DF2's change with spin, of -0.01 eV.", "It had the program's warning on its electronic state: unconfirmed state."]}, "run_times": ["a search for a fragment's poses with the learned potential PET-MAD (72 atoms): 397 s on 16 vCPUs (Intel Xeon).", "relaxations with a learned potential, and not DFT (72 atoms): 18 s on one shared H100.", "rev-vdW-DF2 relaxation of a slab, 6 runs (64 to 72 atoms): 17 to 308 s each on 16 vCPUs (AMD EPYC, Intel Xeon).", "rev-vdW-DF2 single point on a slab, with a search for lower electronic states, 4 runs (64 to 72 atoms): 11 to 313 s each on 16 vCPUs (AMD EPYC).", "r²SCAN+rVV10 single point on a slab, with a search for lower electronic states, 2 runs (64 to 72 atoms): 62 to 81 s each on 16 vCPUs (AMD EPYC).", "optB88-vdW single point on a slab, with a search for lower electronic states, 2 runs (64 to 72 atoms): 23 to 525 s each on 16 vCPUs (AMD EPYC).", "RPBE single point on a slab, with a search for lower electronic states, 2 runs (64 to 72 atoms): 15 to 835 s each on 16 vCPUs (AMD EPYC, Intel Xeon).", "rev-vdW-DF2 force constants of an adsorbate by finite differences in the DFT code, 2 runs (72 atoms): 195 to 271 s each on 16 vCPUs (AMD EPYC)."]}